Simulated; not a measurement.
{"material": "PbHf₀.₇₅Sn₀.₂₅O₃/PbHfO₃ on PbHf₀.₇₅Sn₀.₂₅O₃(001)", "family": "junctions of perovskite oxides", "design": {"substrate": "PbHf0.75Sn0.25O3", "face": "001", "first": "PbHf0.75Sn0.25O3", "second": "PbHfO3"}, "junction": "PbHf₀.₇₅Sn₀.₂₅O₃/PbHfO₃ on PbHf₀.₇₅Sn₀.₂₅O₃(001)", "structure": "perovskite", "substrate": "PbHf₀.₇₅Sn₀.₂₅O₃", "face": "(001)", "method": {"program": "dft", "version": "0.2.0 for most permittivities and relaxations of superlattices", "settings": "PAW at 520 eV. Each layer is relaxed in r²SCAN as a strained bulk crystal. Its band edges are those of a dielectric-dependent hybrid, which is PBE0 with its share of exact exchange set once to the inverse of the layer's electronic permittivity in r²SCAN. r²SCAN adds the shifts from a finer k-mesh and from spin–orbit coupling. The potentials at the atoms of an r²SCAN superlattice line up the two layers, whose middles are held while the interfaces relax, and the barriers are the mean of its two interfaces'."}, "check_against_measurements": {"summary": "The barrier for holes was compared with five measured junctions (Schafranek et al., 2011; Treske et al., 2015; Baniecki et al., 2017; Kim et al., 2019; Hoffmann et al., 2026), which are too few for a verdict. Two of the five are photoemission values that their authors think 0.3 and 0.4 eV too small, and two more junctions were left out since laboratories disagree. Its mean error was 0.58 eV in a value, more than the measured values' mean size of 0.34 eV, and 0.43 eV in a change between two junctions, which beats predicting no change (0.73 eV) only through one of the five. Two barriers calculated as 1.1 eV were measured as 0.16 and 0.30 eV, and one calculated as −0.54 eV as 0.15 eV. HSE06, which hadn't been chosen beforehand, did better on the same five, with 0.37 eV in a value and 0.16 eV in a change. The barrier for electrons did worse than predicting no change, with a mean error of 1.2 eV on six junctions, whose values were derived from valence offsets and gaps, or from tunnelling fits that their authors call underestimates (Kim et al., 2017 and 2019; Cho et al., 2021). Alloys and the gaps are unchecked.", "properties": {"barrier for holes": {"bar": "missed, with too few cases, an error in a change of 0.43 eV, against a bar of 0.35 and 0.73 for predicting no change, and an error in a value of 0.58 eV, against a bar of 0.17", "least_change_taken_as_resolved": "0.75 eV"}}, "failed": {"barrier for electrons": "an error in a change of 0.83 eV, against a bar of 0.13 and 0.27 for predicting no change"}}, "warnings": "An alloy is one small ordered cell, the interfaces are undoped, and the atoms don't vibrate. Whether a layer could be grown, or would relax its strain, separate or take another structure, is untested. Each bulk layer keeps a centre of inversion, so a ferroelectric is calculated unpolarised. The superlattice's free planes can polarise. In five junctions with a titanate, barring their moves in the plane changed the r²SCAN line-up by up to 0.05 eV. Relaxed in the DFT code's r²SCAN, eleven alloys' lattice constants lay from 0.1% below to 0.8% above the interpolated ones, so an alloy's strains can be out by that much. Two B cations in equal amounts are in rock-salt order, whose gap may be far from a random alloy's. The layers share an AO plane at one interface and a BO₂ plane at the other, and the barriers are the mean of the two. Those planes leave no charge even where the cations' valences differ, so any electron gas is left out.", "definitions": "The barrier for electrons is the second layer's conduction edge less the first's, and that for holes is the first's valence edge less the second's. Of the four methods, the last is the result, and the only one that the check against measurements speaks of. The substrate only sets the lattice in the plane. Strain is positive under tension, against a lattice that in an alloy is interpolated linearly between calculated ones.", "barriers_from_the_first_layer_into_the_second_eV": {"r²SCAN": {"electrons": 0.109, "holes": -0.066}, "HSE06": {"electrons": 0.112, "holes": -0.09}, "dielectric-dependent hybrid": {"electrons": 0.104, "holes": -0.097}, "that hybrid with spin–orbit coupling": {"electrons": 0.088, "holes": -0.095}}, "calculated_alignment": "between straddling and staggered, as one barrier is under 0.1 eV", "layers": [{"material": "PbHf₀.₇₅Sn₀.₂₅O₃", "is_an_ordered_model_of_an_alloy": true, "strains_along_the_cell_vectors_in_the_plane_percent": [0.0, 0.0], "principal_strains_in_the_plane_percent": [0.0, 0.0], "strain_along_the_growth_percent": -0.12, "mean_bonds_A": {"Hf–O": 2.085, "Sn–O": 2.071}, "mean_B_O_B_angles_degrees": {"in the plane": 160.1, "across the plane": 159.8}, "electronic_permittivity_r2scan": 5.69, "share_of_exact_exchange": 0.176, "orbitals_of_the_edges_r2scan": {"valence": {"O 2p": 0.753, "Pb 6s": 0.236}, "conduction": {"O 2s": 0.166, "O 2p": 0.078, "Hf 5s": 0.007, "Hf 6s": 0.008, "Hf 5d": 0.06, "Sn 5s": 0.007, "Pb 6p": 0.673}}, "gap_eV": {"r²SCAN": 3.165, "HSE06": 3.758, "dielectric-dependent hybrid": 3.92, "that hybrid with spin–orbit coupling": 3.569}, "structure_before_relaxing_A": {"symbols": ["O", "O", "O", "O", "O", "O", "O", "O", "O", "O", "O", "O", "Hf", "Hf", "Hf", "Sn", "Pb", "Pb", "Pb", "Pb"], "cell": [[5.8, 0.0, 0.0], [0.0, 5.8, 0.0], [0.0, 0.0, 8.202]], "positions": [[1.305, 1.595, -0.205061], [4.205, 1.305, 0.205061], [1.595, 4.495, -0.205061], [4.495, 4.205, 0.205061], [0.289984, 0.0, 2.0505], [2.610016, 2.9, 2.0505], [1.305, 1.595, 4.306061], [4.205, 1.305, 3.895939], [1.595, 4.495, 4.306061], [4.495, 4.205, 3.895939], [-0.289984, 0.0, 6.1515], [3.189984, 2.9, 6.1515], [0.0, 0.0, 0.0], [2.9, 2.9, 0.0], [0.0, 0.0, 4.101], [2.9, 2.9, 4.101], [2.9, 0.0, 2.0505], [0.0, 2.9, 2.0505], [2.9, 0.0, 6.1515], [0.0, 2.9, 6.1515]]}, "structure_after_relaxing_A": {"symbols": ["O", "O", "O", "O", "O", "O", "O", "O", "O", "O", "O", "O", "Hf", "Hf", "Hf", "Sn", "Pb", "Pb", "Pb", "Pb"], "cell": [[5.8, 0.0, 0.0], [0.0, 5.8, 0.0], [0.001091, -0.002702, 8.192356]], "positions": [[1.258376, 1.640162, 7.92592], [4.157235, 1.259152, 0.270881], [1.643856, 4.538146, 7.921475], [4.542715, 4.157135, 0.266436], [0.359691, 0.026483, 2.049755], [2.531978, 2.932247, 2.056875], [1.331842, 1.577575, 4.384221], [4.216417, 1.328864, 3.810569], [1.584674, 4.468434, 4.381787], [4.46925, 4.219722, 3.808135], [5.4414, -0.029185, 6.142601], [3.269113, 2.86505, 6.135481], [-0.0, -0.0, 0.0], [2.9, 2.9, 0.0], [0.000546, -0.001351, 4.096178], [2.900546, 2.898649, 4.096178], [2.936026, -0.05744, 2.061105], [-0.041411, 2.845045, 2.056887], [2.865065, 0.054738, 6.131251], [0.042502, 2.952253, 6.135469]]}}, {"material": "PbHfO₃", "is_an_ordered_model_of_an_alloy": false, "strains_along_the_cell_vectors_in_the_plane_percent": [-0.24, -0.24], "principal_strains_in_the_plane_percent": [-0.24, -0.24], "strain_along_the_growth_percent": 0.12, "mean_bonds_A": {"Hf–O": 2.087}, "mean_B_O_B_angles_degrees": {"in the plane": 159.0, "across the plane": 159.5}, "electronic_permittivity_r2scan": 5.77, "share_of_exact_exchange": 0.173, "orbitals_of_the_edges_r2scan": {"valence": {"O 2p": 0.763, "Pb 6s": 0.228}, "conduction": {"O 2s": 0.153, "O 2p": 0.068, "Hf 5s": 0.009, "Hf 6s": 0.008, "Hf 5d": 0.084, "Pb 6p": 0.678}}, "gap_eV": {"r²SCAN": 3.207, "HSE06": 3.78, "dielectric-dependent hybrid": 3.927, "that hybrid with spin–orbit coupling": 3.563}, "structure_before_relaxing_A": {"symbols": ["O", "O", "O", "O", "O", "O", "O", "O", "O", "O", "O", "O", "Hf", "Hf", "Hf", "Hf", "Pb", "Pb", "Pb", "Pb"], "cell": [[5.8, 0.0, 0.0], [0.0, 5.8, 0.0], [0.0, 0.0, 8.233902]], "positions": [[1.305, 1.595, -0.205853], [4.205, 1.305, 0.205853], [1.595, 4.495, -0.205853], [4.495, 4.205, 0.205853], [0.289992, 0.0, 2.058475], [2.610008, 2.9, 2.058475], [1.305, 1.595, 4.322804], [4.205, 1.305, 3.911097], [1.595, 4.495, 4.322804], [4.495, 4.205, 3.911097], [-0.289992, 0.0, 6.175426], [3.189992, 2.9, 6.175426], [0.0, 0.0, 0.0], [2.9, 2.9, 0.0], [0.0, 0.0, 4.116951], [2.9, 2.9, 4.116951], [2.9, 0.0, 2.058475], [0.0, 2.9, 2.058475], [2.9, 0.0, 6.175426], [0.0, 2.9, 6.175426]]}, "structure_after_relaxing_A": {"symbols": ["O", "O", "O", "O", "O", "O", "O", "O", "O", "O", "O", "O", "Hf", "Hf", "Hf", "Hf", "Pb", "Pb", "Pb", "Pb"], "cell": [[5.8, 0.0, 0.0], [0.0, 5.8, 0.0], [0.0, 0.0, 8.231886]], "positions": [[1.266297, 1.63231, 7.953958], [4.166297, 1.26769, 0.277927], [1.633703, 4.53231, 7.953958], [4.533703, 4.16769, 0.277927], [0.370334, 0.037506, 2.057971], [2.529666, 2.937506, 2.057971], [1.266297, 1.63231, 4.39387], [4.166297, 1.26769, 3.838016], [1.633703, 4.53231, 4.39387], [4.533703, 4.16769, 3.838016], [5.429666, -0.037506, 6.173914], [3.270334, 2.862494, 6.173914], [-0.0, -0.0, 0.0], [2.9, 2.9, 0.0], [0.0, 0.0, 4.115943], [2.9, 2.9, 4.115943], [2.93037, -0.066601, 2.057971], [-0.03037, 2.833399, 2.057971], [2.86963, 0.066601, 6.173914], [0.03037, 2.966601, 6.173914]]}}], "superlattice": {"thicknesses_A": {"PbHf₀.₇₅Sn₀.₂₅O₃": 22.5, "PbHfO₃": 26.8}, "atoms_held": [1, 3, 6, 8, 11, 14, 17, 20, 23, 26, 29, 31, 34, 36, 39, 42, 45, 48, 51, 53, 56, 59, 63, 66, 70, 73, 76, 79, 82, 85, 89, 92, 95, 98, 102, 105, 108, 111, 115, 118], "structure_before_relaxing_A": {"symbols": ["O", "O", "O", "O", "O", "O", "O", "O", "O", "O", "O", "O", "O", "O", "O", "O", "O", "O", "O", "O", "O", "O", "O", "O", "O", "O", "O", "O", "O", "O", "O", "O", "O", "Hf", "Hf", "Hf", "Hf", "Hf", "Hf", "Hf", "Hf", "Sn", "Sn", "Sn", "Pb", "Pb", "Pb", "Pb", "Pb", "Pb", "Pb", "Pb", "Pb", "Pb", "Pb", "O", "O", "O", "O", "O", "O", "O", "O", "O", "O", "O", "O", "O", "O", "O", "O", "O", "O", "O", "O", "O", "O", "O", "O", "O", "O", "O", "O", "O", "O", "O", "O", "O", "O", "O", "O", "O", "O", "O", "Hf", "Hf", "Hf", "Hf", "Hf", "Hf", "Hf", "Hf", "Hf", "Hf", "Hf", "Hf", "Hf", "Pb", "Pb", "Pb", "Pb", "Pb", "Pb", "Pb", "Pb", "Pb", "Pb", "Pb", "Pb", "Pb"], "cell": [[5.8, 0.0, 0.0], [0.0, 5.8, 0.0], [0.003, -0.00743, 49.282608]], "positions": [[1.260285, 1.635434, 49.016172], [1.258376, 1.640162, 7.92592], [1.259467, 1.63746, 16.118276], [4.158326, 1.25645, 8.463237], [4.159417, 1.253748, 16.655593], [1.645765, 4.533418, 49.011727], [1.643856, 4.538146, 7.921475], [1.644947, 4.535444, 16.113831], [4.543806, 4.154433, 8.458792], [4.544897, 4.151731, 16.651148], [0.359691, 0.026483, 2.049755], [0.360782, 0.023781, 10.242111], [0.361873, 0.021079, 18.434467], [2.531978, 2.932247, 2.056875], [2.533069, 2.929545, 10.249231], [2.53416, 2.926843, 18.441587], [1.331842, 1.577575, 4.384221], [1.332933, 1.574873, 12.576577], [1.334024, 1.572171, 20.768933], [4.216417, 1.328864, 3.810569], [4.217508, 1.326162, 12.002925], [4.218599, 1.32346, 20.195281], [1.584674, 4.468434, 4.381787], [1.585765, 4.465732, 12.574143], [1.586856, 4.46303, 20.766499], [4.46925, 4.219722, 3.808135], [4.470341, 4.21702, 12.000491], [4.471432, 4.214318, 20.192847], [5.4414, 5.770815, 6.142601], [5.442491, 5.768113, 14.334957], [3.269113, 2.86505, 6.135481], [3.270204, 2.862348, 14.327837], [3.271295, 2.859646, 22.520193], [-0.0, 0.0, 0.0], [0.001091, 5.797298, 8.192356], [0.002182, 5.794596, 16.384712], [2.901091, 2.897298, 8.192356], [2.902182, 2.894596, 16.384712], [0.000546, 5.798649, 4.096178], [0.001637, 5.795947, 12.288534], [0.002728, 5.793245, 20.48089], [2.900546, 2.898649, 4.096178], [2.901637, 2.895947, 12.288534], [2.902728, 2.893245, 20.48089], [2.936026, 5.74256, 2.061105], [2.937117, 5.739858, 10.253461], [2.938208, 5.737156, 18.445817], [5.758589, 2.845045, 2.056887], [5.75968, 2.842343, 10.249243], [5.760771, 2.839641, 18.441599], [2.865065, 0.054738, 6.131251], [2.866156, 0.052036, 14.323607], [0.042502, 2.952253, 6.135469], [0.043593, 2.949551, 14.327825], [0.044684, 2.946849, 22.520181], [1.269297, 1.624879, 24.309023], [1.269297, 1.62488, 32.540909], [1.269297, 1.624879, 40.772795], [4.169297, 1.26026, 24.864878], [4.169297, 1.260259, 33.096764], [4.169297, 1.260259, 41.32865], [4.166297, 1.26769, 0.277927], [1.636703, 4.52488, 24.309023], [1.636703, 4.52488, 32.540909], [1.636703, 4.52488, 40.772795], [4.536703, 4.16026, 24.864878], [4.536703, 4.16026, 33.096764], [4.536703, 4.16026, 41.32865], [4.533703, 4.16769, 0.277927], [0.373334, 0.030075, 26.644922], [0.373334, 0.030075, 34.876808], [0.373334, 0.030075, 43.108694], [2.532666, 2.930076, 26.644922], [2.532666, 2.930076, 34.876808], [2.532666, 2.930076, 43.108694], [1.269297, 1.624879, 28.980821], [1.269297, 1.624879, 37.212707], [1.269297, 1.624879, 45.444593], [4.169297, 1.260259, 28.424967], [4.169297, 1.260259, 36.656853], [4.169297, 1.260259, 44.888739], [1.636703, 4.52488, 28.980821], [1.636703, 4.52488, 37.212707], [1.636703, 4.52488, 45.444593], [4.536703, 4.16026, 28.424967], [4.536703, 4.16026, 36.656853], [4.536703, 4.16026, 44.888739], [5.432666, 5.755064, 22.528979], [5.432666, 5.755063, 30.760865], [5.432666, 5.755064, 38.992751], [5.432666, 5.755064, 47.224637], [3.273334, 2.855064, 30.760865], [3.273334, 2.855064, 38.992751], [3.273334, 2.855064, 47.224637], [0.003, 5.79257, 24.586951], [0.003, 5.79257, 32.818837], [0.003, 5.79257, 41.050723], [2.903, 2.892569, 24.586951], [2.903, 2.892569, 32.818837], [2.903, 2.892569, 41.050723], [2.9, 2.9, 0.0], [0.003, 5.79257, 28.702894], [0.003, 5.79257, 36.93478], [0.003, 5.79257, 45.166666], [2.903, 2.892569, 28.702894], [2.903, 2.892569, 36.93478], [2.903, 2.892569, 45.166666], [2.93337, 5.725968, 26.644922], [2.93337, 5.725968, 34.876808], [2.93337, 5.725968, 43.108694], [5.77263, 2.825968, 26.644922], [5.77263, 2.825969, 34.876808], [5.77263, 2.825968, 43.108694], [2.87263, 0.05917, 22.528979], [2.87263, 0.05917, 30.760865], [2.87263, 0.05917, 38.992751], [2.87263, 0.05917, 47.224637], [0.03337, 2.959171, 30.760865], [0.03337, 2.95917, 38.992751], [0.03337, 2.959171, 47.224637]]}, "structure_after_relaxing_A": {"symbols": ["O", "O", "O", "O", "O", "O", "O", "O", "O", "O", "O", "O", "O", "O", "O", "O", "O", "O", "O", "O", "O", "O", "O", "O", "O", "O", "O", "O", "O", "O", "O", "O", "O", "Hf", "Hf", "Hf", "Hf", "Hf", "Hf", "Hf", "Hf", "Sn", "Sn", "Sn", "Pb", "Pb", "Pb", "Pb", "Pb", "Pb", "Pb", "Pb", "Pb", "Pb", "Pb", "O", "O", "O", "O", "O", "O", "O", "O", "O", "O", "O", "O", "O", "O", "O", "O", "O", "O", "O", "O", "O", "O", "O", "O", "O", "O", "O", "O", "O", "O", "O", "O", "O", "O", "O", "O", "O", "O", "O", "Hf", "Hf", "Hf", "Hf", "Hf", "Hf", "Hf", "Hf", "Hf", "Hf", "Hf", "Hf", "Hf", "Pb", "Pb", "Pb", "Pb", "Pb", "Pb", "Pb", "Pb", "Pb", "Pb", "Pb", "Pb", "Pb"], "cell": [[5.8, 0.0, 0.0], [0.0, 5.8, 0.0], [0.003, -0.00743, 49.282608]], "positions": [[1.260828, 1.636346, 49.011281], [1.258376, 1.640162, 7.92592], [1.258439, 1.638221, 16.120811], [4.158326, 1.25645, 8.463237], [4.157893, 1.252541, 16.65549], [1.644311, 4.532913, 49.008518], [1.643856, 4.538146, 7.921475], [1.645502, 4.536353, 16.116097], [4.543806, 4.154433, 8.458792], [4.545848, 4.15051, 16.650946], [0.35995, 0.027035, 2.046775], [0.360782, 0.023781, 10.242111], [0.358787, 0.019684, 18.437556], [2.530483, 2.932612, 2.06264], [2.533069, 2.929545, 10.249231], [2.535161, 2.927348, 18.443196], [1.332663, 1.577165, 4.386294], [1.332933, 1.574873, 12.576577], [1.330988, 1.573373, 20.771931], [4.218793, 1.330409, 3.810092], [4.217508, 1.326162, 12.002925], [4.214702, 1.320446, 20.199494], [1.585107, 4.469101, 4.383147], [1.585765, 4.465732, 12.574143], [1.585274, 4.463742, 20.76961], [4.468848, 4.221534, 3.80747], [4.470341, 4.21702, 12.000491], [4.472024, 4.213112, 20.194644], [5.442307, 5.770794, 6.142155], [5.442491, 5.768113, 14.334957], [3.269256, 2.865697, 6.135903], [3.270204, 2.862348, 14.327837], [3.270945, 2.859269, 22.519232], [0.002436, 0.002243, -0.003486], [0.001091, 5.797298, 8.192356], [0.001782, 5.794669, 16.386089], [2.901091, 2.897298, 8.192356], [2.902141, 2.894353, 16.385443], [0.002144, 5.79929, 4.095245], [0.001637, 5.795947, 12.288534], [0.001424, 5.793772, 20.485387], [2.90057, 2.898648, 4.097848], [2.901637, 2.895947, 12.288534], [2.902333, 2.893487, 20.48279], [2.94076, 5.74061, 2.061296], [2.937117, 5.739858, 10.253461], [2.937265, 5.736969, 18.447454], [5.75581, 2.846011, 2.056702], [5.75968, 2.842343, 10.249243], [5.760903, 2.841884, 18.443556], [2.865235, 0.053596, 6.13134], [2.866156, 0.052036, 14.323607], [0.043031, 2.951893, 6.135748], [0.043593, 2.949551, 14.327825], [0.047396, 2.952191, 22.524269], [1.264324, 1.628444, 24.31438], [1.269297, 1.62488, 32.540909], [1.269201, 1.625498, 40.773687], [4.160548, 1.25231, 24.855543], [4.169297, 1.260259, 33.096764], [4.169102, 1.260115, 41.327905], [4.16341, 1.265721, 0.271703], [1.640618, 4.529158, 24.312102], [1.636703, 4.52488, 32.540909], [1.637122, 4.525293, 40.773666], [4.54424, 4.149722, 24.855583], [4.536703, 4.16026, 33.096764], [4.537094, 4.160224, 41.327899], [4.535606, 4.167155, 0.27028], [0.368189, 0.028091, 26.644812], [0.373334, 0.030075, 34.876808], [0.372337, 0.029309, 43.107939], [2.538685, 2.930401, 26.636349], [2.532666, 2.930076, 34.876808], [2.535269, 2.929932, 43.109927], [1.266495, 1.626523, 28.974602], [1.269297, 1.624879, 37.212707], [1.266916, 1.628715, 45.441616], [4.164561, 1.255975, 28.426457], [4.169297, 1.260259, 36.656853], [4.168431, 1.259552, 44.891886], [1.637735, 4.525659, 28.975352], [1.636703, 4.52488, 37.212707], [1.640853, 4.528549, 45.441776], [4.538831, 4.156146, 28.426571], [4.536703, 4.16026, 36.656853], [4.539052, 4.158633, 44.892597], [5.440923, 5.760381, 22.535101], [5.433913, 5.755699, 30.760302], [5.432666, 5.755064, 38.992751], [5.436152, 5.756397, 47.221467], [3.270426, 2.855293, 30.758623], [3.273334, 2.855064, 38.992751], [3.267829, 2.856583, 47.230192], [0.00105, 5.790901, 24.586742], [0.003, 5.79257, 32.818837], [0.002942, 5.7928, 41.050174], [2.904567, 2.891372, 24.578112], [2.903, 2.892569, 32.818837], [2.903298, 2.892733, 41.050973], [2.897502, 2.900826, 0.005381], [0.000725, 5.791762, 28.702252], [0.003, 5.79257, 36.93478], [0.00493, 5.793415, 45.165225], [2.90324, 2.891807, 28.699598], [2.903, 2.892569, 36.93478], [2.902808, 2.892818, 45.168248], [2.927536, 5.725516, 26.641074], [2.93337, 5.725968, 34.876808], [2.933667, 5.726856, 43.109184], [5.775763, 2.826283, 26.640661], [5.77263, 2.825969, 34.876808], [5.773099, 2.827682, 43.109334], [2.866423, 0.053888, 22.520562], [2.872164, 0.057942, 30.758539], [2.87263, 0.05917, 38.992751], [2.878367, 0.055685, 47.225234], [0.033103, 2.957562, 30.758608], [0.03337, 2.95917, 38.992751], [0.030117, 2.958503, 47.224725]]}}, "run_times": ["r²SCAN relaxation of a strained layer in the DFT code, 4 runs (20 atoms): 53 to 130 s each on 16 vCPUs (AMD EPYC, Intel Xeon).", "r²SCAN bands and permittivity of a strained layer in the DFT code, 2 runs (20 atoms): 136 to 158 s each on 16 vCPUs (AMD EPYC, Intel Xeon).", "r²SCAN, HSE06, dielectric-dependent hybrid and spin–orbit levels of a strained layer in the DFT code, 2 runs (20 atoms): 259 to 667 s each on 16 vCPUs (Intel Xeon).", "r²SCAN relaxation of the superlattice (120 atoms): 879 s on 16 vCPUs (AMD EPYC)."]}